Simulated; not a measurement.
{"formula": "FeO2H", "space_group": "Cmcm", "property": "magnetic ordering temperature, exchange couplings and magnons", "method": {"name": "r²SCAN+U (U = 2.5 eV on Fe) fit to collinear orders' energies, with a classical Monte Carlo", "program": "The DFT code and UppASD 6.0.2", "known_error": "On oxides and fluorides with a U it was mostly too low, and came within a quarter of the measured ordering temperature for 7 of 9 in our first test but only 1 of 11 in a second, where it gave 0.1 to 2 times the measured one, and it was far too high for a ferromagnetic iodide."}, "notes": ["These values belong to the calculated collinear order, which may well not be the real one, and another order would have others.", "The couplings are from the energies of collinear orders, with the relaxed crystal held. 28 runs were made, in cells of up to 32 atoms. The k-meshes have 36 to 120 points.", "The model leaves out anisotropy, which can hold a collinear order against a small gain.", "The Curie–Weiss temperature is much rougher than an ordering temperature, and can have the wrong sign where couplings compete.", "A coupling's neighbours are the number of such pairs that an atom of its first site has, on average.", "With the same couplings, quantum spins S would have mean-field and Curie–Weiss temperatures (S + 1)/S times as large as these classical ones.", "With a U the couplings and magnons may still be too strong. Classical spins order too low, which can hide that in the temperature.", "The remaining notes are on the crystal's structure and ground state.", "A real form can lie above another if it is made at high pressure or temperature. DFT can also misrank two forms, as r²SCAN puts rutile above anatase, and hcp Co above bcc.", "In our tests on oxides, the gap in r²SCAN with a U missed measured ones by 0.5 eV on average, and was about as often too wide as too narrow.", "r²SCAN+U can choose the wrong magnetic order, or give one to a crystal that really has none."], "caution": "Some of these results are doubtful; see the notes after them.", "values": {"neel_temperature_K": null, "mean_field_temperature_K": null, "curie_weiss_temperature_K": -474, "model_keeps_the_order": false, "magnon_bandwidth_meV": null, "mean_spins_with_what_they_induce_μB": {"Fe": 5.0}, "chief_couplings": [{"pair": "Fe–Fe", "distance_Å": 3.07, "neighbours": 4, "spins": "half opposed", "J_meV": -2.1}, {"pair": "Fe–Fe", "distance_Å": 3.07, "neighbours": 2, "spins": "parallel", "J_meV": 0.5}, {"pair": "Fe–Fe", "distance_Å": 3.87, "neighbours": 2, "spins": "opposed", "J_meV": -51.2}, {"pair": "Fe–Fe", "distance_Å": 4.53, "neighbours": 2, "spins": "half opposed", "J_meV": -1.5}, {"pair": "Fe–Fe", "distance_Å": 4.93, "neighbours": 4, "spins": "opposed", "J_meV": -0.9}, {"pair": "Fe–Fe", "distance_Å": 6.13, "neighbours": 2, "spins": "parallel", "J_meV": -1.2}, {"pair": "Fe–Fe", "distance_Å": 6.27, "neighbours": 4, "spins": "half opposed", "J_meV": -0.9}]}, "measured": ["Measured on FeOOH (β, I4/m): Curie-Weiss temperature -640 K."], "structure": {"cell": {"a": 3.066, "b": 11.876, "c": 3.866}, "sites": [["Fe", "4c", 0, 0.3275, 0.25], ["O", "4c", 0, 0.7073, 0.25], ["O", "4c", 0, 0.9389, 0.25], ["H", "4a", 0, 0, 0]], "relaxed_in": "r²SCAN+U (U = 2.5 eV on Fe)", "starting_structure": "a calculated one from the Materials Project"}, "ground_state": {"method": "r²SCAN+U", "program": "dft", "energy_above_hull_meV_per_atom": 60, "magnetic_order": "antiferromagnetic"}, "notes_on_the_results": {"notes": ["They are fitted to E = −Σ J e·e over pairs of unit vectors, so a positive J favours parallel spins. There are 13 couplings, out to 7.2 Å, which take in those of longer bonds. Of the couplings, 6 are too small to tell from none, and taken as none. The fit misses the energies by 0.30 meV per spin, where those energies span 110 meV per spin.", "All of one atom's couplings add up to: Fe +105 meV. In such a sum each counts as positive where it favours this order. In the model, parallel spins lie 114 meV per spin above this order, with the structure held.", "Cooled in UppASD, the model ends in a spiral or canted state, 0.62 meV per spin below this order. That gain is 1.2% of the cooled state's energy. In that state the Fe–Fe pairs at 3.07 Å that are opposed in this order have a mean cosine of +0.18, and the Fe–Fe pairs at 3.07 Å that are parallel in this order have a mean cosine of +0.16.", "In a classical Monte Carlo (UppASD) the cooled state orders at 24 K, against 410 K in mean field. Since that state isn't the collinear order that was calculated, neither of its temperatures is given as a value. Its couplings of over a twentieth of the strongest join the spins only into chains. The Monte Carlo's figure then rests on what little holds the order together, and on the shape of the sample that was simulated, so it isn't given as a value. Whether and where the real crystal orders would also depend on quantum fluctuations and on the anisotropy, which is left out.", "The remaining notes are on the crystal's structure and ground state.", "The crystal lies 60 meV per atom above another structure of this formula, a measured one (COD 2211652) in space group Pnma."]}, "run_times": {"this_property": ["r²SCAN+U single point, 14 runs (spin-polarised): from 10 s (8 atoms, 120 k-points) to 17 s (16 atoms, 60 k-points) on 4 vCPUs (AMD EPYC), summing to 3.2 min.", "r²SCAN+U single point, 14 runs (32 atoms, spin-polarised): from 6 s (36 k-points) to 15 s (40 k-points) on 16 vCPUs (AMD EPYC), summing to 2.0 min.", "UppASD, classical Heisenberg Monte Carlo temperature scan with the model's ground state (4 spins and 40 couplings per cell, supercells of some thousands of spins): 34 s on 16 vCPUs (AMD EPYC).", "Together these used 55 vCPU-minutes."]}}